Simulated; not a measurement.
{"step": "Ru(MeCp)2* → Ru(MeCp)* + (MeCp)*", "covered_by": "H*, 16 in the cell, or 10.1 a nm²", "abbreviations": {"MeCp": "methylcyclopentadienyl, C6H7"}, "face": "Ru(0001)", "about": "Part of a network of reactions for the thermal atomic layer deposition of Ru on itself. The slab was cut from the crystal at rev-vdW-DF2's lattice (a = 2.711, c = 4.276 Å), and is 6.4 Å thick, with its lowest 50% of atoms held. In rev-vdW-DF2's tests of this slab with Cl, CO and an adatom, a finer k-mesh than the energies' moved an energy of adsorption by up to 0.01 eV (0.5%), a wider cell (where the site was the same) by 0.01 eV (0.6%), and more held layers by 0.07 eV (3.3%), where the percentages are of those energies' mean size.", "method": "Plane-wave PAW DFT in our DFT code. rev-vdW-DF2 made the structures and vibrations, from starts that learned potentials proposed, and r²SCAN+rVV10, optB88-vdW and RPBE are single points on those structures. optB88-vdW is close kin to rev-vdW-DF2, so their agreement shows little. RPBE has no dispersion, so it binds large fragments too weakly, to the slab and to each other. A star marks what is adsorbed. Energies are electronic, with no zero-point energy unless they say so. PET-MAD ran with D3 dispersion. The slab is Ru100, with its lowest 50 atoms held, in a cell of 1.59 nm² by 27.5 Å, with a dipole correction. Its k-mesh is 2×2 shifted for structures and 3×3 shifted for energies, which are extrapolated from a Gaussian smearing of 0.2 eV. Each energy had a search for lower electronic states. rev-vdW-DF2's also tested for a magnet, and the other methods have spin only where it found one. In a bond or a structure the slab's atoms are marked (s) and the layer's (l), and z is from the slab's highest atom under the layer alone. Atoms count as bonded within 1.22 times the sum of their covalent radii plus 0.1 Å, and hollows of different stacking aren't told apart. Wavenumbers are with the slab held still, so by the reduced mass the stretch of a bond to one of its atoms is too low, by up to about half where that atom is much the lighter. The layer is held still too, so the stretch of a heavy atom's bond to one of its light atoms can be several times too low. The layer's copies are spectators, and whatever the equation names is added to them. Every structure has that same count, which stay whole on the slab but are arranged anew, and its energy is taken against the layer alone, as its own search arranged it, which needn't be the lowest way. What is added can squeeze the spectators into the rest of a small cell, which can cost more than on a wide face at this coverage. Only a metal atom that is added, bare or in a complex, may bond to spectators, and not if one of its ligands is their like. Any other bond to one counts as another species, and so as another step. Whether such a layer would form, or last at a process's temperature, isn't tested here. Each reactant and product is at its lowest found, in a cell of its own with the whole layer. But Ru(MeCp)2* was sought by landing the free molecule, so a lower form may lie behind a barrier. A path may pass through such a form, and the values still count from the given one.", "the_layer_alone_in_rev-vdW-DF2": {"copies_by_their_bonds": {"H to 3 Ru": 16}}, "search": "The learned potential PET-MAD began 64 scans, tried tops in 112 further arrangements of the spectators, and refined the lowest. A further search put DFT's top on the clean face among the spectators. DFT tried only the lowest few paths, and a lower one may exist. Moves between sites, of the spectators too, are taken to be faster than the step.", "known_errors": ["Against 15 barriers of small molecules on Ru, Rh, Ir and NiAl, derived from measurements (three are those of functionals that match molecular beams, one of them RPBE), the mean absolute error was 0.41 eV (46% of the mean size) in rev-vdW-DF2, 0.50 (55%) in r²SCAN+rVV10, 0.35 (39%) in optB88-vdW and 0.16 (18%) in RPBE. On average rev-vdW-DF2 put the 7 from the gas 0.56 eV (77%) too low, the 5 splittings on the surface 0.29 eV (31%) too low and the 3 recombinations 0.28 eV (22%) too high. In rev-vdW-DF2, 29 differences between them of over 0.2 eV (0.87 on average) were 58% off, and 86% had the right sign. So rev-vdW-DF2 missed our pass mark (0.2 eV and 25%, with differences under 50% off and 85% right in sign). RPBE met it. Trends between faces are barely tested. No measured case had a halogen, a precursor or a large ligand, or was on Mo or a silicide.", "In all 26 whole reactions that were checked against tabulated enthalpies (of metal halides, carbonyls and RuO₄), all four methods put the way from the gaseous precursor to the film too far uphill, by a mean 1.6 to 1.9 eV a molecule (47% to 57% of the mean size). Their spread doesn't show this error, and how it's shared among the steps is unknown.", "That check is of clean faces. Among spectators only two values were checked, water's binding among O on Ru and CO's barrier to burning among O on Rh (with 0.44 of a layer, against the measured 0.5), and the mean absolute error was 0.18 eV (20% of the mean size) in rev-vdW-DF2, 0.33 (37%) in r²SCAN+rVV10, 0.18 (21%) in optB88-vdW and 0.27 (30%) in RPBE. These are too few for a pass.", "A lower arrangement may exist. A fragment that is no step's reactant has seldom had such a start.", "Of 161 random states and tops on covered faces, a search twice as long from another seed found one lower by over 0.1 eV for 29 (18%), by 1.12 eV at most, and only a higher one for 25. It found one for 1 of the 2 that had none.", "In 14 random cases with no spin in the narrower cells, VASP's r²SCAN+rVV10 gave the saddles' heights over their two ends within 0.008 eV of this program's on average (1.0% of their mean size), and 0.04 eV at worst."], "outcome": "The top is a saddle that was converged on DFT's forces, with a negative curvature along its mode. DFT relaxations from its two sides gave the structures before and after it. Those could stop at 0.05 eV/Å, so either may be a shelf and no true minimum. It's the highest point of a path of several stages, not all of which DFT followed. The reactants are still whole on both sides of this saddle, so it only changes how they're bound. ", "top_above_the_reactants_eV": {"covered": {"rev-vdW-DF2": 1.44, "r²SCAN+rVV10": 1.49, "optB88-vdW": 1.47, "RPBE": 1.78, "range": "0.34 eV, 22% of their mean size (0.05 eV without RPBE)"}, "clean": {"rev-vdW-DF2": 1.23, "r²SCAN+rVV10": 1.26, "optB88-vdW": 1.27, "RPBE": 1.43}}, "top_above_the_free_molecule_eV": {"covered": {"rev-vdW-DF2": 0.33, "r²SCAN+rVV10": 0.04, "optB88-vdW": 0.36, "RPBE": 2.48, "range": "2.44 eV, 304% of their mean size (0.32 eV without RPBE)", "signs": "agree"}, "clean": {"rev-vdW-DF2": -0.07, "r²SCAN+rVV10": -0.37, "optB88-vdW": 0.0, "RPBE": 1.92}}, "rise_of_the_top_from_the_clean_face_eV": {"rev-vdW-DF2": 0.4, "r²SCAN+rVV10": 0.42, "optB88-vdW": 0.36, "RPBE": 0.57, "range": "0.21 eV, 48% of their mean size (0.06 eV without RPBE)", "signs": "agree"}, "rates": {"about": "By transition-state theory, at kT/h over the highest in free energy of the top and the two sides, with no tunnelling, diffusion or count of equivalent paths. Where two fragments meet, a constant is per site, and is to be multiplied by both coverages. The adsorbate's atoms vibrate harmonically on a rigid slab, with imaginary modes and those under 50 cm⁻¹ raised to that, which understates the entropy of what is loosely bound. They leave out the layer's own vibrations and the entropy of its arrangements. The products apart have no energy here, so no rise to them is counted.", "°C": [200, 300, 400], "forward": {"rev-vdW-DF2_zero_point_change_to_the_top_eV": -0.09, "rev-vdW-DF2_prefactor_over_the_top_at_300_°C_per_s": "3.4e+12", "log10_rate_constant_per_s": {"rev-vdW-DF2": [-1.9, 0.6, 2.4], "r²SCAN+rVV10": [-2.4, 0.2, 2.1], "optB88-vdW": [-2.3, 0.4, 2.2], "RPBE": [-5.5, -2.3, -0.1], "range": [3.6, 2.9, 2.5], "range_without_RPBE": [0.5, 0.4, 0.3]}}, "from_the_gas": {"about": "Of an ideal gas that is trapped at every collision, and then either leaves or takes this step, on 15 sites a nm². It assumes a free way to where the path begins, which may be a ready hole in the layer, so the real chance may be orders of magnitude lower.", "collisions_per_site_and_s_at_10_Pa": [5000.0, 4600.0, 4200.0], "log10_chance_per_collision_if_the_way_in_is_free": {"rev-vdW-DF2": [-7.5, -7.0, -6.6], "r²SCAN+rVV10": [-4.5, -4.5, -4.4], "optB88-vdW": [-7.9, -7.3, -6.8], "RPBE": [-30.5, -25.9, -22.7], "range": [26.0, 21.4, 18.3], "range_without_RPBE": [3.4, 2.8, 2.4]}}}, "in_rev-vdW-DF2": {"apart": {"Ru(MeCp)2*": "C to 1 Ru (×2); C to 2 Ru; H to 1 Ru"}, "along_the_path": {"before": {"eV_against_the_top_on_the_structures_mesh": -1.44, "parting_Ru1–C11_Å": 2.22, "bonded": "C to 1 Ru (×3); H to 1 Ru"}, "top": {"eV_against_the_top_on_the_structures_mesh": 0.0, "parting_Ru1–C11_Å": 2.19, "bonded": "C to 1 Ru (×4); C to 2 Ru"}, "after": {"eV_against_the_top_on_the_structures_mesh": -2.2, "parting_Ru1–C11_Å": 2.45, "bonded": "Ru to 3 Ru; C to 1 Ru (×5)"}}, "at_the_top": {"bonds_to_the_slab_Å": {"C6–Ru(s)": [2.31], "C7–Ru(s)": [2.34], "C9–Ru(s)": [2.15], "C11–Ru(s)": [2.31, 2.52], "C13–Ru(s)": [2.13]}, "own_bonds_Å": {"C2–C6": 1.5, "C6–C7": 1.44, "C7–C9": 1.47, "Ru1–C11": 2.19, "C9–C11": 1.47, "Ru1–H12": 1.92, "C11–H12": 1.18, "Ru1–C13": 2.37, "C6–C13": 1.49, "C11–C13": 1.49, "Ru1–C19": 2.15, "C15–C19": 1.49, "Ru1–C20": 2.14, "C19–C20": 1.44, "Ru1–C22": 2.15, "C20–C22": 1.44, "Ru1–C24": 2.13, "C22–C24": 1.43, "Ru1–C26": 2.11, "C19–C26": 1.45, "C24–C26": 1.44}, "bader_charge_e": -0.08, "bader_charges_e": {"Ru1": 0.56, "C2": 0.04, "C6": -0.07, "C7": -0.11, "C9": -0.13, "C11": -0.32, "C13": -0.26, "C15": 0.04, "C19": -0.06, "C20": -0.1, "C22": -0.1, "C24": -0.08, "C26": -0.09}, "work_function_eV": {"the_layer_alone": 5.28, "with_it": 3.82}, "wavenumbers_cm-1": "67i 36 53 58 67 71 88 91 137 171 203 204 241 267 308 318 362 396 413 436 446 531 544 555 573 593 609 640 704 749 795 806 808 826 835 850 861 876 889 902 930 960 988 1003 1005 1013 1027 1031 1038 1111 1155 1211 1213 1222 1241 1264 1325 1353 1355 1358 1371 1374 1419 1426 1430 1434 1456 2194 2819 2890 2928 2974 2984 3016 3023 3082 3092 3095 3121 3129 3145", "to_the_nearest_spectators_Å": ["H5–H(l) 2.41", "H17–H(l) 2.48", "H5–H(l) 2.54"], "structure_Å": "Ru1 0.00 0.00 3.67; C2 0.83 3.92 3.15; H3 0.78 3.52 4.18; H4 0.48 4.95 3.15; H5 1.89 3.92 2.84; C6 0.00 3.04 2.25; C7 -1.43 3.09 2.23; H8 -2.00 3.90 2.70; C9 -1.99 1.74 2.10; H10 -2.93 1.43 2.55; C11 -0.85 0.84 1.84; H12 -0.96 -0.32 2.03; C13 0.40 1.63 2.00; H14 1.34 1.19 2.41; C15 -1.60 -2.80 4.20; H16 -1.51 -3.77 4.72; H17 -1.64 -3.01 3.12; H18 -2.55 -2.34 4.50; C19 -0.44 -1.92 4.54; C20 -0.39 -0.91 5.56; H21 -1.23 -0.63 6.20; C22 0.92 -0.32 5.59; H23 1.26 0.47 6.25; C24 1.69 -0.94 4.55; H25 2.72 -0.71 4.28; C26 0.85 -1.92 3.90; H27 1.14 -2.53 3.05; Ru(s) -0.61 3.81 0.17; Ru(s) -2.00 1.51 -0.04; Ru(s) -0.62 -0.82 -0.04; Ru(s) 0.77 1.54 -0.10; H(l) 2.10 5.46 1.00; H(l) -0.64 -3.88 1.03; H(l) 3.44 3.08 1.02"}}, "notes": ["On the clean face, the saddle's mode hardly changes the reacting Ru–C distance, so it's mainly another motion, such as a turn, a slide or an approach to the slab.", "In RPBE the reactant lies above the free molecule at this structure, so barriers and rates from that state mean little there."], "run_times": ["a search for a fragment's layers with the learned potential PET-MAD (138 atoms): 2,236 s on 16 vCPUs (AMD EPYC).", "anneals by molecular dynamics, and relaxations with a learned potential, and not DFT (116 atoms): 110 s on one shared H100.", "relaxations with a learned potential, and not DFT (116 atoms): 1 s on one shared H100.", "rev-vdW-DF2 relaxation of a slab in our DFT code, 5 runs (116 atoms): 65 to 204 s each on 16 vCPUs (AMD EPYC, Intel Xeon).", "rev-vdW-DF2 single point on a slab in our DFT code, with a search for lower electronic states, 4 runs (116 to 143 atoms): 39 to 1,721 s each on 16 vCPUs (AMD EPYC, Intel Xeon).", "a search for a fragment's poses with the learned potential PET-MAD (127 atoms): 1,724 s on 16 vCPUs (Intel Xeon).", "a search for a step's saddles with the learned potential PET-MAD, 3 runs (127 to 143 atoms): 2,996 to 7,650 s each on 16 vCPUs (AMD EPYC, Intel Xeon).", "a search for a fragment's poses among spectators with the learned potential PET-MAD (143 atoms): 529 s on 16 vCPUs (AMD EPYC).", "rev-vdW-DF2 search for a saddle and its ends in our DFT code, with the learned potential PET-MAD choosing the steps (143 atoms): 30,302 s on 16 vCPUs (Intel Xeon).", "r²SCAN+rVV10 single point on a slab in our DFT code, with a search for lower electronic states, 2 runs (116 to 143 atoms): 326 to 1,373 s each on 16 vCPUs (AMD EPYC, Intel Xeon).", "optB88-vdW single point on a slab in our DFT code, with a search for lower electronic states, 2 runs (116 to 143 atoms): 128 to 234 s each on 16 vCPUs (AMD EPYC, Intel Xeon).", "RPBE single point on a slab in our DFT code, with a search for lower electronic states, 2 runs (116 to 143 atoms): 71 to 134 s each on 16 vCPUs (AMD EPYC).", "rev-vdW-DF2 force constants of an adsorbate by finite differences in our DFT code, 5 runs (143 atoms): 1,535 to 5,896 s each on 16 vCPUs (AMD EPYC, Intel Xeon)."]}